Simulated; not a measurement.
{"formula": "Tl2HfCl4F2", "space_group": "C2/m", "property": "effective masses", "method": {"name": "r²SCAN+rVV10 without spin–orbit coupling or phonons, as the bare bands' conductivity masses, averaged over each edge's carriers at 300 K", "program": "The DFT code and BoltzTraP2 26.3.1", "known_error": "We have no test on crystals of molecules, whose masses depend strongly on the functional, and whose real carriers often hop as small polarons."}, "notes": ["A carrier's mass is the harmonic mean over directions.", "The distance to the next band is the least at one k-point, among the states within 0.1 eV of the edge.", "Spin–orbit coupling on its heavy atoms can change the masses markedly.", "Coordinates of k are in the reciprocal axes of the conventional cell.", "The remaining notes are on the crystal's structure and ground state.", "In a crystal of molecules, the gap in r²SCAN+rVV10 was typically 35 to 45% narrower than by G₀W₀ in our tests."], "values": {"electron_mass_mₑ": 1.5, "electron_masses_by_direction_mₑ": {"along b": 0.8, "at 16° from a": 2.1, "at 16° from the normal to the ab plane": 3.3}, "electron_density_of_states_mass_mₑ": 1.6, "effective_density_of_conduction_states_at_300_K_per_cm3": 5.2e+19, "conduction_bottom_at": "Γ", "distance_to_the_next_conduction_band_eV": 0.91, "hole_mass_mₑ": 1.8, "hole_masses_by_direction_mₑ": {"at 2° from [10−1]": 0.88, "along b": 3.0, "at 26° from the normal to the ab plane": 4.9}, "hole_density_of_states_mass_mₑ": 7.4, "effective_density_of_valence_states_at_300_K_per_cm3": 5e+20, "valence_top_at": "zone-boundary point k = (1, 0, 0)", "distance_to_the_next_valence_band_eV": 0.09}, "structure": {"cell": {"a": 11.079, "b": 7.069, "c": 5.515, "beta": 100.35}, "sites": [["Tl", "4i", 0.3297, 0, 0.6818], ["Hf", "2a", 0, 0, 0], ["Cl", "8j", 0.1022, 0.2495, 0.7973], ["F", "4i", 0.1401, 0, 0.2761]], "relaxed_in": "r²SCAN+rVV10", "starting_structure": "a calculated one from the Alexandria database"}, "ground_state": {"method": "r²SCAN+rVV10", "program": "dft", "energy_above_hull_meV_per_atom": 45, "magnetic_order": "none"}, "run_times": {"this_property": ["r²SCAN+rVV10 single point with band energies, 5 runs (9 atoms, 50 k-points): from 7 s (bands at 78 k-points) to 43 s (bands at 320 k-points) on 16 vCPUs, summing to 87 s.", "BoltzTraP2, band interpolation and Boltzmann transport (9 atoms, 4 bands, 597 irreducible k-points): 7 s on 4 vCPUs (Intel Xeon).", "Together these used 24 vCPU-minutes."]}}